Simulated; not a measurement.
{"material": "amorphous In₃₄Sn₃₄Zn₃₂ oxide", "nominal_atomic_percent": {"In": 13.55, "O": 60.16, "Sn": 13.55, "Zn": 12.75}, "how_its_cells_were_made": "The learned potential PET-MAD-S 1.6 cooled 6 melts of about 102 atoms (starting temperature 3300 to 3900 K) at 72 to 240 K/ps, with its pressure corrected to DFT's, to 45% of their starting temperature, and then to 300 K in a few ps. VASP, in r²SCAN+rVV10 without spin, then relaxed each glass's atoms and volume at 0 K. Springs kept the hot anions from pairing. So fast a quench leaves more disorder than a real glass has, and the composition may really crystallise or unmix.", "cell": "Number 5 of 6. One cell's values scatter about the glass's.", "atoms_in_the_cell": {"In": 14, "O": 60, "Sn": 13, "Zn": 13}, "structure": {"method": "A learned potential's quench, last relaxed in r²SCAN+rVV10 by our DFT code.", "cubic_cell_side_angstrom": 10.857, "positions_angstrom": {"In": [[4.44, 4.73, 6.83], [2.38, 2.03, 6.12], [6.23, 1.69, 6.65], [2.23, 6.58, 1.28], [10.76, 7.45, 3.4], [2.94, 10.03, 10.11], [9.38, 7.5, 7.07], [1.01, 9.86, 5.9], [1.89, 7.48, 8.62], [10.4, 5.21, 9.83], [0.79, 5.26, 6.48], [8.06, 5.18, 1.57], [5.54, 10.14, 4.01], [9.89, 2.46, 6.68]], "O": [[7.03, 7.28, 1.12], [6.34, 2.25, 8.71], [0.95, 8.29, 1.66], [3.47, 2.18, 1.2], [3.69, 10.61, 3.3], [2.51, 1.23, 9.53], [5.51, 1.39, 4.66], [9.1, 9.07, 1.07], [9.45, 9.13, 3.77], [2.57, 0.09, 6.65], [6.21, 7.88, 3.66], [5.9, 2.19, 2.15], [4.43, 8.93, 5.5], [7.22, 9.82, 5.16], [2.69, 5.4, 7.75], [3.43, 7.41, 3.08], [2.15, 5.52, 4.91], [1.94, 10.72, 1.05], [8.18, 1.57, 5.87], [10.39, 6.65, 5.36], [1.81, 7.97, 6.59], [0.84, 9.29, 9.52], [0.84, 3.47, 10.19], [5.6, 4.62, 2.94], [8.57, 9.57, 9.16], [9.17, 3.26, 1.08], [4.09, 2.59, 7.28], [4.68, 6.3, 5.48], [5.84, 10.68, 7.57], [3.59, 8.53, 0.76], [4.14, 3.76, 10.04], [6.52, 9.9, 2.06], [8.86, 3.82, 9.27], [9.23, 4.46, 6.46], [10.77, 0.79, 5.27], [8.7, 0.99, 3.12], [3.17, 4.79, 1.87], [3.61, 8.69, 8.69], [6.21, 3.78, 5.81], [4.95, 0.22, 10.17], [6.0, 5.27, 8.16], [7.72, 0.96, 10.65], [6.48, 4.5, 0.37], [0.06, 6.38, 8.12], [6.33, 8.56, 9.81], [1.56, 8.82, 4.17], [8.76, 6.52, 3.12], [9.8, 1.28, 8.41], [2.95, 2.85, 4.28], [1.69, 6.14, 10.23], [9.45, 6.29, 0.41], [8.4, 6.78, 8.88], [0.95, 3.23, 6.94], [0.72, 5.7, 2.49], [7.41, 7.0, 6.56], [10.75, 3.72, 4.27], [9.93, 9.5, 6.67], [8.22, 3.83, 3.47], [10.63, 0.93, 0.27], [0.94, 2.57, 2.25]], "Sn": [[3.01, 7.42, 5.1], [4.38, 1.94, 9.23], [6.43, 3.07, 3.92], [8.96, 10.73, 4.96], [2.56, 9.3, 2.4], [1.74, 4.2, 3.36], [7.89, 8.39, 2.68], [9.85, 2.59, 2.85], [6.77, 10.55, 9.34], [4.8, 3.76, 1.19], [1.58, 1.87, 0.44], [8.38, 7.91, 10.48], [9.33, 2.11, 10.19]], "Zn": [[3.78, 1.61, 3.02], [7.27, 0.8, 1.65], [2.4, 4.45, 9.43], [0.03, 9.76, 0.54], [6.89, 4.04, 9.42], [10.29, 10.29, 8.57], [9.27, 5.16, 4.6], [5.5, 8.5, 0.78], [6.16, 7.95, 5.62], [5.11, 6.34, 3.45], [4.09, 9.8, 7.2], [6.48, 7.12, 8.43], [7.47, 5.01, 6.81]]}}, "density": {"method": "The volume that VASP's r²SCAN+rVV10 gave after the learned potential's quench.", "known_error": "It was 4% from the measured density (root mean square) in 45 oxide glasses and dense films.", "g_per_cm3": 6.44}, "thermal_conductivity": {"method": "Calculated by the harmonic theory of Allen and Feldman, in r²SCAN+rVV10 without spin, by our plane-wave PAW DFT code. That relaxed the cell's atoms again at its volume, to 0.003 eV/Å, and found its force constants by perturbation theory, at 500 eV and Γ. They were interpolated to 4×4×4 wavevectors, with the long-ranged forces of the Born charges. A mode's diffusivity sums its couplings to the others by the heat flux, and we gave that sum's delta function a Gaussian's standard deviation of 1 meV, which is four spacings of the lower half of the modes. The modes have Bose–Einstein statistics, and the structure is frozen at every temperature. Anharmonicity, the long free paths of sound waves, any electrons' heat and a film's interfaces are left out.", "known_error": "It usually reads low, and it failed its check on films. For about 55 bulk oxide glasses at room temperature, it gave a median 0.8 of the measured value, and 0.65 to 1.1 for eight in ten. About a quarter of those were measured as diffusivities, which we multiplied by our own heat capacities. For 19 oxide and nitride films the median was 0.8 too, but that range was 0.5 to 1.6, and it predicted the changes between one laboratory's films no better than assuming none. In–Zn and In–Ga–Zn oxides read 0.45 to 0.75, and no oxide of Hf or Zr could be checked. Other temperatures are nearly unchecked, and the cold values can be much lower still, as Si₃N₄'s was at 100 K.", "at_300_k_w_per_m_k": 0.759, "along_x_y_and_z_at_300_k_w_per_m_k": [0.752, 0.761, 0.765], "by_temperature_w_per_m_k": {"100 K": 0.427, "150 K": 0.559, "200 K": 0.651, "250 K": 0.715, "300 K": 0.759, "400 K": 0.813, "500 K": 0.842, "600 K": 0.859}}, "dielectric_response": {"method": "Perturbation theory in r²SCAN+rVV10 by our DFT code, on a shifted 2×2×2 mesh, with the ions' part from the harmonic modes at Γ. One soft mode can dominate that part in a cell.", "known_error": "These weren't themselves checked against measurements. In 356 oxide cells both constants were a median 2% above those of a method in VASP, whose static constant erred by about 25% against measured oxides. That one was 1.6 to 1.8 times too high for five of nine films with much La or Zr, and only 0.4 to 0.6 of the four highest measured constants, those of Nb₂O₅, SrTa₂O₆, LaLuO₃ and a bismuth borate.", "electronic_dielectric_constant": 4.34, "static_dielectric_constant": 14.1, "mean_born_charges_e": {"In": 3.28, "O": -2.09, "Sn": 3.94, "Zn": 2.17}}, "notes_on_the_results": {"remarks": ["1 of the 6 melts showed Bragg peaks at first, and ended amorphous only when cooled again, faster."]}, "run_times": ["r²SCAN+rVV10 relaxation, perturbation theory with a field and Allen–Feldman sums in our DFT code (100 atoms): 664 s on 16 vCPUs (AMD EPYC)."]}